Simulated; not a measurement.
{"formula": "C", "crystal": "diamond", "space_group": "Fd-3m", "property": "how much a point defect lowers the lattice thermal conductivity", "of": {"defect": "La on C's site", "site": "8a (0.125, 0.125, 0.125)", "charge": -1, "unpaired_electrons": 0, "guest's_distance_from_that_site_in_r²SCAN_Å": 0.0, "masses_amu": {"La": 138.9, "C": 12.0}, "1e20_per_cm3_as_percent_of_the_atoms": 0.056}, "series": ["Defects on C's site in diamond, at a charge of −1, as scatterers of heat", "La on C's site in diamond, at each charge, as a scatterer of heat", "La on C's site in different crystals, at a charge of −1, as a scatterer of heat"], "method": {"programs": "VASP 6.6.1 for the forces, phono3py 4.13 for three-phonon scattering and the Boltzmann equation, FourPhonon 1.3 for four-phonon scattering, and our own scripts for the sum over the three lowest branches, isotope scattering (by Tamura's formula), relaxations, force constants and T-matrix", "steps": ["The defect's spin and starting structure were taken from a separate search of ours in VASP, among several structures. By that search's energies in r²SCAN, set against HSE06's band edges, this is its stable charge for Fermi levels from 2.91 to 5.3 eV above the valence-band top, in a gap of 5.3 eV.", "It was relaxed in r²SCAN in supercells of 64 and 216 sites, and from r²SCAN's structure in HSE06 and in PBEsol in 64, each at that method's own lattice constants, in a uniform background charge. Since one k-point can distort a defect in the small supercell, r²SCAN relaxed it there with 4 symmetric ones, and the force that one alone then leaves was taken out of the other two methods' relaxations. Its distances and stretching constants are given for the large supercell in r²SCAN, and for the small one in the other two.", "In each of those, force constants were calculated for the guest and its first neighbours, and for any far-moved or spin-bearing atoms and their neighbours, by moves of ±0.02 Å, with symmetry used for equivalent atoms. HSE06 and PBEsol take the change from the small supercell to the large one from r²SCAN. Further out, to about 7 Å, the change in the force constants comes from the defect's strain and the pure crystal's third-order constants.", "Each phonon's rate of scattering is the T-matrix's, which holds to all orders for one defect in an endless crystal (after Mingo and others, 2010). It's averaged over the defect's orientations, multiplied by the concentration, and added to the phonon's other rates. A rate that is given for a frequency is a weighted mean over the phonons within about 12% of it, each scaled to it as the fourth power (or within about 20% and as the square, for the pure crystal's). So near a sharp resonance it can be far from the rate at that very frequency. Mass and bonds interfere, so their separate parts don't add up to the whole. A resonance here is a frequency at which one scattering channel's phase shift rises through an odd multiple of π/2, where that channel scatters as strongly as it can. It may be sharp or very broad, and is counted only if the shift goes on by at least 0.1π before it falls back. The shifts are found with the crystal's spectrum smoothed over about 0.2% of its highest frequency, so a resonance that needs a sharper feature of that spectrum, such as a flat band's edge, isn't counted. In 200 tests on coarser grids of frequencies and wavevectors, 96% gave the same result within 3%. In the others the lowest resonance moved by up to 60%, or was found on only one grid.", "The pure crystal was relaxed in each method, at 0 K and with no thermal expansion. HSE06's was relaxed in r²SCAN with the hybrid's change in the forces and stress added, as found in a supercell of 64 atoms.", "Its harmonic force constants come from moving each atom by ±0.02 Å, in r²SCAN in a supercell of 216 atoms. HSE06's and PBEsol's are those, plus the method's own difference from r²SCAN in 64 atoms. Each supercell has one k-point, away from Γ, and a cutoff of 420 eV.", "Its third- and fourth-order constants were fitted to the forces in small, randomly shaken supercells, in r²SCAN and in PBEsol. HSE06 has no fit of its own. It takes r²SCAN's, with the third order multiplied by 1.06, the ratio of the two methods' cubic forces in one shaken supercell.", "The conductivity is the lattice's alone, with three-phonon, four-phonon and natural isotope scattering, and is a mean over directions unless one is named. Relaxation times were summed over a mesh of 29,791 wavevectors, except in the three lowest branches, which our own script summed over 6,000 distinct ones that crowd towards Γ. There the three- and four-phonon rates are interpolated, with the three-phonon ones near Γ calculated on meshes two and four times as fine. For longer waves than were calculated, both are taken to fall as the square of the frequency. What the full solution of the Boltzmann equation adds to the relaxation times' result was taken from a mesh of 9,261 wavevectors, and the tunnelling between branches was added."], "known_error": "This method missed our pass mark against measurements at 300 K. For 11 impurities that give few free carriers, r²SCAN's added thermal resistivity is typically off by a factor of 1.6, either way, where the mark was 1.5. The worst three are off by 2.5 to 3, and the conductivity itself typically by 22%. Of 21 pairs of their samples that differ clearly, 15 are in the right order. A twelfth impurity gave no result. It's much worse for dopants that give free carriers. For five in Si, 3C-SiC and GaN, the measured added resistivity is typically four times r²SCAN's, and can be far more, probably because the carriers' own scattering is left out. So these values aren't those of a crystal with that many free carriers. The change in the force constants is cut off beyond the nearest atoms, in every method alike. Against r²SCAN's own forces for a frozen sound wave, on ten dopants, that put the bonds' part of the scattering off by about 10% in the middle of the acoustic band, and by a typical factor of 1.5 (2.7 at worst) at the lowest frequencies tested, either way. Against published calculations of 12 defects, r²SCAN's added resistivity is within 40% for nine. For three shallow dopants it's about two to four times smaller than theirs, which we haven't explained."}, "results": {"r²SCAN": {"mean_conductivity_at_300_K_without_free_carriers_W_per_m_K": {"pure": 2250, "1e17 per cm³": 2210, "1e18 per cm³": 2040, "1e19 per cm³": 1310, "1e20 per cm³": 374, "1e21 per cm³": 81.7}, "defects_per_cm3_that_lower_it_by": {"a tenth": 1.1e+18, "half": 1.5e+19}, "with_1e20_defects_per_cm3": {"fall_at_300_K_percent": 83, "added_thermal_resistivity_at_300_K_m_K_per_kW": 2.2, "conductivity_at_300_K_with_part_of_the_scattering_W_per_m_K": {"the change of mass alone": 502, "the change of the bonds alone": 470}, "other_conductivities_W_per_m_K": {"at 200 K": {"pure": 4770, "with_defects": 450}, "at 400 K": {"pure": 1540, "with_defects": 360}, "at 600 K": {"pure": 964, "with_defects": 332}, "with boundaries that limit free paths to 20 nm, at 300 K": {"pure": 77.9, "with_defects": 58.0}, "with boundaries that limit free paths to 100 nm, at 300 K": {"pure": 314, "with_defects": 145}, "with boundaries that limit free paths to 1000 nm, at 300 K": {"pure": 1220, "with_defects": 251}}, "below_which_half_of_the_heat_is_carried_by_relaxation_times_at_300_K": {"frequency_THz": {"pure": 14}, "free_path_nm": {"pure": 500}}, "mean_scattering_rates_of_phonons_at_300_K_per_ns": {"4 THz": {"by_the_defects": 770, "by_their_mass_alone": 10, "by_their_bonds_alone": 2.1, "in_the_pure_crystal": 4.3}, "6 THz": {"by_the_defects": 66, "by_their_mass_alone": 290, "by_their_bonds_alone": 15, "in_the_pure_crystal": 8.7}, "8 THz": {"by_the_defects": 45, "by_their_mass_alone": 610, "by_their_bonds_alone": 86, "in_the_pure_crystal": 13}, "12 THz": {"by_the_defects": 75, "by_their_mass_alone": 91, "by_their_bonds_alone": 370, "in_the_pure_crystal": 19}, "16 THz": {"by_the_defects": 150, "by_their_mass_alone": 57, "by_their_bonds_alone": 180, "in_the_pure_crystal": 21}, "24 THz": {"by_the_defects": 170, "by_their_mass_alone": 76, "by_their_bonds_alone": 150, "in_the_pure_crystal": 40}}}, "lowest_resonance": {"frequency_THz": 4.3}, "the_guest's_neighbours": [{"to": "4 C", "distance_Å": 2.05, "stretching_constant_eV_per_Å2": 22.1}], "C's_neighbours_in_the_pure_crystal": [{"to": "4 C", "distance_Å": 1.54, "stretching_constant_eV_per_Å2": 13.8}], "principal_stiffnesses_against_moving_that_atom_alone_eV_per_Å2": {"La": [34.9, 34.9, 34.9], "C in the pure crystal": [46.2, 46.2, 46.2]}}, "HSE06": {"mean_conductivity_at_300_K_without_free_carriers_W_per_m_K": {"pure": 2510, "1e17 per cm³": 2470, "1e18 per cm³": 2270, "1e19 per cm³": 1450, "1e20 per cm³": 412, "1e21 per cm³": 88.9}, "defects_per_cm3_that_lower_it_by": {"a tenth": 1.1e+18, "half": 1.4e+19}, "with_1e20_defects_per_cm3": {"fall_at_300_K_percent": 84, "added_thermal_resistivity_at_300_K_m_K_per_kW": 2.0, "conductivity_at_300_K_with_part_of_the_scattering_W_per_m_K": {"the change of mass alone": 532, "the change of the bonds alone": 532}, "other_conductivities_W_per_m_K": {"at 200 K": {"pure": 5440, "with_defects": 490}, "at 400 K": {"pure": 1700, "with_defects": 399}, "at 600 K": {"pure": 1060, "with_defects": 371}, "with boundaries that limit free paths to 20 nm, at 300 K": {"pure": 79.3, "with_defects": 60.1}, "with boundaries that limit free paths to 100 nm, at 300 K": {"pure": 323, "with_defects": 154}, "with boundaries that limit free paths to 1000 nm, at 300 K": {"pure": 1300, "with_defects": 273}}, "below_which_half_of_the_heat_is_carried_by_relaxation_times_at_300_K": {"frequency_THz": {"pure": 14}, "free_path_nm": {"pure": 580}}, "mean_scattering_rates_of_phonons_at_300_K_per_ns": {"4 THz": {"by_the_defects": 720, "by_their_mass_alone": 9.3, "by_their_bonds_alone": 2.0, "in_the_pure_crystal": 3.3}, "6 THz": {"by_the_defects": 64, "by_their_mass_alone": 240, "by_their_bonds_alone": 14, "in_the_pure_crystal": 6.9}, "8 THz": {"by_the_defects": 43, "by_their_mass_alone": 710, "by_their_bonds_alone": 79, "in_the_pure_crystal": 11}, "12 THz": {"by_the_defects": 70, "by_their_mass_alone": 96, "by_their_bonds_alone": 380, "in_the_pure_crystal": 17}, "16 THz": {"by_the_defects": 140, "by_their_mass_alone": 59, "by_their_bonds_alone": 170, "in_the_pure_crystal": 19}, "24 THz": {"by_the_defects": 160, "by_their_mass_alone": 75, "by_their_bonds_alone": 140, "in_the_pure_crystal": 38}}}, "lowest_resonance": {"frequency_THz": 4.3}, "the_guest's_neighbours": [{"to": "4 C", "distance_Å": 2.03, "stretching_constant_eV_per_Å2": 23.2}], "C's_neighbours_in_the_pure_crystal": [{"to": "4 C", "distance_Å": 1.53, "stretching_constant_eV_per_Å2": 15.6}], "principal_stiffnesses_against_moving_that_atom_alone_eV_per_Å2": {"La": [35.1, 35.1, 35.1], "C in the pure crystal": [48.9, 48.9, 48.9]}}, "PBEsol": {"mean_conductivity_at_300_K_without_free_carriers_W_per_m_K": {"pure": 2220, "1e17 per cm³": 2190, "1e18 per cm³": 2030, "1e19 per cm³": 1320, "1e20 per cm³": 381, "1e21 per cm³": 81.2}, "defects_per_cm3_that_lower_it_by": {"a tenth": 1.2e+18, "half": 1.6e+19}, "with_1e20_defects_per_cm3": {"fall_at_300_K_percent": 83, "added_thermal_resistivity_at_300_K_m_K_per_kW": 2.2, "conductivity_at_300_K_with_part_of_the_scattering_W_per_m_K": {"the change of mass alone": 502, "the change of the bonds alone": 466}, "other_conductivities_W_per_m_K": {"at 200 K": {"pure": 4770, "with_defects": 453}, "at 400 K": {"pure": 1510, "with_defects": 367}, "at 600 K": {"pure": 934, "with_defects": 337}, "with boundaries that limit free paths to 20 nm, at 300 K": {"pure": 79.5, "with_defects": 59.6}, "with boundaries that limit free paths to 100 nm, at 300 K": {"pure": 319, "with_defects": 149}, "with boundaries that limit free paths to 1000 nm, at 300 K": {"pure": 1210, "with_defects": 261}}, "below_which_half_of_the_heat_is_carried_by_relaxation_times_at_300_K": {"frequency_THz": {"pure": 14}, "free_path_nm": {"pure": 490}}, "mean_scattering_rates_of_phonons_at_300_K_per_ns": {"4 THz": {"by_the_defects": 1700, "by_their_mass_alone": 11, "by_their_bonds_alone": 2.7, "in_the_pure_crystal": 4.1}, "6 THz": {"by_the_defects": 49, "by_their_mass_alone": 360, "by_their_bonds_alone": 20, "in_the_pure_crystal": 8.2}, "8 THz": {"by_the_defects": 41, "by_their_mass_alone": 510, "by_their_bonds_alone": 140, "in_the_pure_crystal": 13}, "12 THz": {"by_the_defects": 76, "by_their_mass_alone": 85, "by_their_bonds_alone": 280, "in_the_pure_crystal": 19}, "16 THz": {"by_the_defects": 150, "by_their_mass_alone": 57, "by_their_bonds_alone": 170, "in_the_pure_crystal": 22}, "24 THz": {"by_the_defects": 160, "by_their_mass_alone": 80, "by_their_bonds_alone": 150, "in_the_pure_crystal": 42}}}, "lowest_resonance": {"frequency_THz": 4.1}, "the_guest's_neighbours": [{"to": "4 C", "distance_Å": 2.04, "stretching_constant_eV_per_Å2": 22.3}], "C's_neighbours_in_the_pure_crystal": [{"to": "4 C", "distance_Å": 1.54, "stretching_constant_eV_per_Å2": 14.2}], "principal_stiffnesses_against_moving_that_atom_alone_eV_per_Å2": {"La": [33.0, 33.0, 33.0], "C in the pure crystal": [45.1, 45.1, 45.1]}}}, "agreement": "At 300 K, 1e20 of these defects per cm³ lower the mean conductivity by 83% in r²SCAN, 84% in HSE06 and 83% in PBEsol. So the methods agree closely on the added resistivity, whose largest value is 1.10 times the smallest. Beside that of the C that it replaces, the guest's mean stiffness is 24% lower in r²SCAN, 28% lower in HSE06 and 27% lower in PBEsol. In every method the changes of mass and of the bonds scatter about equally. The lowest resonance is at 4.3 THz in r²SCAN, 4.3 THz in HSE06 and 4.1 THz in PBEsol.", "structure": {"host": {"cell_in_Å": {"r²SCAN": {"a": 3.561}, "HSE06": {"a": 3.543}, "PBEsol": {"a": 3.555}}, "sites_in_r²SCAN": [["C", "8a", 0.125, 0.125, 0.125]], "origin_choice": 2, "starting_structure": "a measured one from the Crystallography Open Database"}, "the_guest's_place_in_r²SCAN_as_fractions_of_the_cell": [0.125, 0.125, 0.125], "nearby_atoms_in_r²SCAN_in_Å_from_the_guest_with_x_along_a_and_y_in_the_plane_of_a_and_b": [["La", 0.0, 0.0, 0.0], ["C", 1.18, -1.18, 1.18], ["C", 1.18, 1.18, -1.18], ["C", -1.18, 1.18, 1.18], ["C", -1.18, -1.18, -1.18], ["C", -0.05, 1.84, 1.84], ["C", -0.05, -1.84, -1.84], ["C", -1.84, -1.84, -0.05], ["C", -1.84, 0.05, 1.84], ["C", 1.84, 1.84, -0.05], ["C", 1.84, 0.05, -1.84], ["C", 0.05, 1.84, -1.84], ["C", -1.84, -0.05, -1.84], ["C", -1.84, 1.84, 0.05], ["C", 0.05, -1.84, 1.84], ["C", 1.84, -1.84, 0.05], ["C", 1.84, -0.05, 1.84]]}, "notes": {"on all the methods": ["These values are for this defect alone, spread at random, with no clusters or precipitates. The higher concentrations may be far more than the crystal can dissolve.", "A charged defect comes with free carriers or with other defects that balance its charge, and their own scattering is left out, as is any heat that carriers conduct. For a shallow dopant, the free carriers can scatter more than the dopant does.", "Spin–orbit coupling is left out.", "In r²SCAN, the added resistivity at 1e20 per cm³ changes by 1.1% without the finest mesh of wavevectors, by relaxation times.", "In the small supercell, one k-point leaves a force of up to 0.67 eV/Å in r²SCAN on the structure that was relaxed with several. So the defect feels its periodic images strongly there, and the other methods' differences from r²SCAN are less sure.", "The pure crystal's own force constants and scattering rates were calculated once beforehand, in 65 core-hours, which the runs below leave out.", "VASP prints its BRMIX warning once in a charged cell's first, rough run, since that starts from neutral atoms' density. That one is harmless."], "on r²SCAN": ["Left free, it lost some of the symmetry of r²SCAN's structure in the small supercell, but gained only 1 meV by that. The single k-point lacks that symmetry too and is the likely cause, so it was relaxed again with the symmetry held, and that is the structure used."]}, "run_times": ["r²SCAN relaxation in VASP (64 atoms): 274 s on 32 vCPUs (Intel Xeon).", "r²SCAN relaxation in VASP, 3 runs (64 to 216 atoms): 42 to 559 s each on 16 vCPUs (AMD EPYC, Intel Xeon).", "r²SCAN force constants in VASP, 3 runs (64 to 216 atoms): 343 to 1,323 s each on 16 vCPUs (AMD EPYC).", "the change in the force constants, and the supercell's stability, 4 runs: 2 to 3 s each on 4 vCPUs (AMD EPYC, Intel Xeon).", "the T-matrix, and the Boltzmann equation in phono3py, 3 runs: 285 to 312 s each on 16 vCPUs (Intel Xeon).", "the scattering's phase shifts, for any resonances, 3 runs: 101 to 107 s each on 16 vCPUs (AMD EPYC).", "HSE06 relaxation in VASP (64 atoms): 296 s on 16 vCPUs (AMD EPYC).", "HSE06 force constants in VASP (64 atoms): 1,146 s on 16 vCPUs (AMD EPYC).", "PBEsol relaxation in VASP (64 atoms): 33 s on 16 vCPUs (Intel Xeon).", "PBEsol force constants in VASP (64 atoms): 148 s on 16 vCPUs (AMD EPYC)."]}